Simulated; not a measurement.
{"material": "amorphous B₁O₁.₂₉N₀.₁₄ on Si", "family": "amorphous insulators on silicon, germanium and other cubic channels", "design": {"channel": "Si", "host": "B", "guest": null, "share": 0.3, "nitrogen": 0.1}, "what": "one periodic stack of amorphous B₁O₁.₂₉N₀.₁₄ and Si(001), with two interfaces", "formula": "B60N10O91Si88", "method": "A stack is periodic, with two abrupt interfaces on Si(001), and has no native oxide, interlayer, hydrogen or fixed charge. The insulator has just enough extra anions to take the electrons of the faces' cut bonds. The insulator was melted and quenched between the faces by the learned potential PET-MAD, with every mass set to 25 u, under restraints that keep the channel whole, its back bonds free of anions, the anions apart and the film unpolarised. Then r²SCAN relaxed it for up to about eight steps at one k-point, with the channel's inner planes held, and lined up the two sides by the potentials at their atoms. The insulator's edges are medians over 6 cells of the glass alone, which PET-MAD quenched and r²SCAN relaxed. They are from PBE0 with 1/ε∞ of exact exchange, in one snapshot of PET-MAD's zero-point and 300 K vibrations. The channel's edges are HSE06's at r²SCAN's lattice, with the valence edge raised as spin–orbit coupling raises r²SCAN's. The code is our DFT code, but for the channel's lattice and spin–orbit shift and the glass's ε∞, which are VASP's.", "check_against_measurements": {"summary": "This method failed its check, against internal photoemission from one group on 12 channels and photoemission from seven groups on silicon. Between channels, a change in the insulator's conduction edge over the channel's valence edge was 0.68 eV off (root mean square), where 0.5 was allowed and predicting no change gives 0.70. A change of insulator was 0.69 eV off for electrons, against 0.64, and 0.87 for holes, against 0.92. Without silica, both were about twice as far off as predicting no change. Against internal photoemission, the conduction edges of insulators other than silica lay 0.5 eV too low on silicon, on average, and 0.5 eV too high on germanium. Barriers for holes were 0.7 eV too high on average, and Al₂O₃'s and HfO₂'s on silicon 0.9 to 2.3 eV too high. Nine of the alloy channels weren't compared, SiGe among them. The channel's gap, which the barrier for electrons subtracts, is unchecked, as are the density, the permittivity and the bonds.", "properties": {}}, "caveats": ["The potential feels no long-range field, and it sets where the ions near the interface end up, and so the interface's dipole. Melting eight pairs again in r²SCAN moved their mean barriers by up to 0.7 eV, and the standard errors leave that out.", "A stack has a gap if r²SCAN gives it over 0.3 eV at its one k-point. The others are averaged in, and the mean is unsound if they are the majority.", "By our own rule, a cell is partly crystallised if its cations' strongest Bragg peak is over half a perfect crystal's. Glassy ones have 0.15 to 0.4 of it, and some lie between.", "The hybrid's gaps of these glasses can miss those of real films by about 2 eV either way. Silica's is 9.9 eV against a measured 8.9 (Afanas'ev and Stesmans, 2000)."], "this_stack": {"electron_barrier_ev": 4.176, "hole_barrier_ev": 4.031, "r2scan_gap_at_one_k_point_ev": 1.268}, "mean_of_all_stacks": {"electron_barrier_ev": 3.547, "hole_barrier_ev": 4.659, "percent_with_a_gap": 70.0}, "partly_crystallised": false, "strongest_bragg_peak_of_the_cations": 0.14, "mean_atom_of_the_channel_faces": {"bonds_to_insulator_anions": 2.0, "bonds_to_insulator_cations": 0.062, "bonds_along_the_face": 0.0, "share_with_under_four_bonds": 0.0}, "largest_force_left_ev_angstrom": 0.252, "quench_ps": 13.8, "structure_from_learned_potential": {"lattice_angstrom": [[10.88, 0.0, 0.0], [0.0, 10.88, 0.0], [0.0, 0.0, 34.746]], "sites_fractional": [["Si", 0.9862, 0.9764, 0.3935], ["Si", 0.2601, 0.2719, 0.3951], ["Si", 0.9818, 0.4901, 0.3894], ["Si", 0.2592, 0.7615, 0.3846], ["Si", 0.476, 0.9819, 0.3845], ["Si", 0.7819, 0.2775, 0.3925], ["Si", 0.4752, 0.4723, 0.3944], ["Si", 0.7768, 0.7736, 0.3908], ["Si", 0.1261, 0.3774, 0.3531], ["Si", 0.3667, 0.1326, 0.3523], ["Si", 0.1195, 0.877, 0.3499], ["Si", 0.3822, 0.6201, 0.3524], ["Si", 0.6227, 0.3701, 0.3554], ["Si", 0.8816, 0.1258, 0.3549], ["Si", 0.6304, 0.876, 0.3522], ["Si", 0.8759, 0.6306, 0.3509], ["Si", 0.0029, 0.2493, 0.3139], ["Si", 0.2479, 0.0024, 0.3127], ["Si", 0.0003, 0.7495, 0.3115], ["Si", 0.25, 0.5013, 0.3133], ["Si", 0.5014, 0.2494, 0.3137], ["Si", 0.7531, 0.0066, 0.3139], ["Si", 0.5035, 0.7491, 0.3133], ["Si", 0.7456, 0.4997, 0.3146], ["Si", 0.125, 0.125, 0.274], ["Si", 0.375, 0.375, 0.274], ["Si", 0.125, 0.625, 0.274], ["Si", 0.375, 0.875, 0.274], ["Si", 0.625, 0.125, 0.274], ["Si", 0.875, 0.375, 0.274], ["Si", 0.625, 0.625, 0.274], ["Si", 0.875, 0.875, 0.274], ["Si", 0.0, 0.0, 0.2348], ["Si", 0.25, 0.25, 0.2348], ["Si", 0.0, 0.5, 0.2348], ["Si", 0.25, 0.75, 0.2348], ["Si", 0.5, 0.0, 0.2348], ["Si", 0.75, 0.25, 0.2348], ["Si", 0.5, 0.5, 0.2348], ["Si", 0.75, 0.75, 0.2348], ["Si", 0.125, 0.375, 0.1957], ["Si", 0.375, 0.125, 0.1957], ["Si", 0.125, 0.875, 0.1957], ["Si", 0.375, 0.625, 0.1957], ["Si", 0.625, 0.375, 0.1957], ["Si", 0.875, 0.125, 0.1957], ["Si", 0.625, 0.875, 0.1957], ["Si", 0.875, 0.625, 0.1957], ["Si", 0.0, 0.25, 0.1566], ["Si", 0.25, 0.0, 0.1566], ["Si", 0.0, 0.75, 0.1566], ["Si", 0.25, 0.5, 0.1566], ["Si", 0.5, 0.25, 0.1566], ["Si", 0.75, 0.0, 0.1566], ["Si", 0.5, 0.75, 0.1566], ["Si", 0.75, 0.5, 0.1566], ["Si", 0.125, 0.125, 0.1174], ["Si", 0.375, 0.375, 0.1174], ["Si", 0.125, 0.625, 0.1174], ["Si", 0.375, 0.875, 0.1174], ["Si", 0.625, 0.125, 0.1174], ["Si", 0.875, 0.375, 0.1174], ["Si", 0.625, 0.625, 0.1174], ["Si", 0.875, 0.875, 0.1174], ["Si", 0.0014, 0.9978, 0.0777], ["Si", 0.2456, 0.25, 0.0798], ["Si", 0.0036, 0.5007, 0.0783], ["Si", 0.2474, 0.7473, 0.0772], ["Si", 0.5026, 0.9983, 0.078], ["Si", 0.7486, 0.247, 0.0796], ["Si", 0.5032, 0.5027, 0.0788], ["Si", 0.7437, 0.7517, 0.0772], ["Si", 0.127, 0.3729, 0.0389], ["Si", 0.3653, 0.1191, 0.0429], ["Si", 0.1192, 0.868, 0.0367], ["Si", 0.3786, 0.6237, 0.039], ["Si", 0.626, 0.3728, 0.0412], ["Si", 0.8674, 0.1188, 0.0407], ["Si", 0.6218, 0.8767, 0.0351], ["Si", 0.871, 0.6212, 0.041], ["Si", 0.9771, 0.2605, 0.0049], ["Si", 0.2639, 0.9803, 0.0011], ["Si", 0.9663, 0.7623, 0.0001], ["Si", 0.2869, 0.4663, 0.0029], ["Si", 0.4805, 0.257, 0.0081], ["Si", 0.7706, 0.9805, 0.9965], ["Si", 0.4694, 0.7735, 0.9983], ["Si", 0.7771, 0.4682, 0.0034], ["O", 0.6967, 0.6415, 0.7493], ["B", 0.7547, 0.5944, 0.9325], ["O", 0.0134, 0.4958, 0.5093], ["N", 0.2753, 0.0176, 0.7826], ["O", 0.7552, 0.2245, 0.4358], ["O", 0.2403, 0.7021, 0.9221], ["B", 0.4377, 0.4398, 0.6799], ["O", 0.3083, 0.9392, 0.4702], ["B", 0.5924, 0.695, 0.7323], ["O", 0.368, 0.3731, 0.408], ["O", 0.9709, 0.2107, 0.4416], ["B", 0.6402, 0.1495, 0.9523], ["B", 0.4625, 0.4942, 0.8208], ["B", 0.1859, 0.3181, 0.7653], ["O", 0.3539, 0.2014, 0.8943], ["B", 0.7, 0.2224, 0.8908], ["B", 0.1617, 0.4842, 0.8153], ["B", 0.1666, 0.9397, 0.7851], ["B", 0.3715, 0.1392, 0.8608], ["B", 0.7687, 0.929, 0.5563], ["O", 0.8449, 0.3685, 0.5226], ["O", 0.4664, 0.6845, 0.6116], ["B", 0.7633, 0.5699, 0.5761], ["O", 0.1176, 0.8187, 0.8802], ["O", 0.3598, 0.8723, 0.4042], ["O", 0.5755, 0.8695, 0.6151], ["O", 0.1692, 0.4316, 0.5727], ["B", 0.5493, 0.6687, 0.9234], ["O", 0.8719, 0.5573, 0.5569], ["B", 0.8197, 0.5137, 0.8157], ["B", 0.1895, 0.1487, 0.5175], ["O", 0.0254, 0.0367, 0.569], ["B", 0.7959, 0.0373, 0.916], ["B", 0.1951, 0.5965, 0.9348], ["O", 0.8411, 0.1688, 0.4961], ["N", 0.7331, 0.0529, 0.9528], ["O", 0.9403, 0.6867, 0.646], ["B", 0.6566, 0.875, 0.687], ["O", 0.2415, 0.5313, 0.9636], ["O", 0.4718, 0.6227, 0.8967], ["N", 0.6066, 0.8005, 0.7099], ["O", 0.8667, 0.4001, 0.3993], ["O", 0.0954, 0.9928, 0.7565], ["O", 0.3909, 0.3472, 0.6571], ["O", 0.1495, 0.1968, 0.9161], ["O", 0.7116, 0.9446, 0.6611], ["B", 0.0411, 0.6856, 0.6225], ["O", 0.8326, 0.5111, 0.6691], ["B", 0.8593, 0.2019, 0.4582], ["O", 0.6517, 0.5449, 0.5593], ["O", 0.874, 0.944, 0.906], ["B", 0.4205, 0.8838, 0.854], ["O", 0.4818, 0.01, 0.4317], ["O", 0.5597, 0.1597, 0.9818], ["N", 0.184, 0.4261, 0.7842], ["O", 0.2249, 0.383, 0.8909], ["B", 0.9106, 0.472, 0.5301], ["O", 0.96, 0.1482, 0.6231], ["O", 0.8708, 0.5827, 0.9169], ["O", 0.2912, 0.0754, 0.5251], ["O", 0.8803, 0.3667, 0.9888], ["O", 0.3101, 0.2844, 0.5959], ["O", 0.1107, 0.1263, 0.4888], ["B", 0.1857, 0.0881, 0.7583], ["O", 0.1924, 0.2086, 0.4304], ["O", 0.0338, 0.1735, 0.9713], ["O", 0.9323, 0.3735, 0.6226], ["O", 0.0651, 0.7844, 0.5996], ["B", 0.9511, 0.339, 0.8432], ["O", 0.6296, 0.2337, 0.9232], ["B", 0.5504, 0.511, 0.4752], ["B", 0.2438, 0.2627, 0.9002], ["O", 0.5153, 0.4136, 0.8471], ["B", 0.4542, 0.5697, 0.6254], ["B", 0.1414, 0.5479, 0.5818], ["O", 0.6637, 0.9225, 0.5359], ["O", 0.2111, 0.048, 0.9624], ["O", 0.3999, 0.5974, 0.8329], ["O", 0.3842, 0.3582, 0.9889], ["N", 0.5426, 0.5349, 0.435], ["O", 0.907, 0.425, 0.8187], ["B", 0.098, 0.5881, 0.5134], ["B", 0.6549, 0.8352, 0.8335], ["O", 0.1928, 0.6906, 0.419], ["O", 0.0819, 0.8539, 0.5361], ["O", 0.0348, 0.5452, 0.4299], ["O", 0.4835, 0.6342, 0.7381], ["B", 0.6859, 0.9218, 0.6225], ["O", 0.5182, 0.4556, 0.5091], ["N", 0.389, 0.0114, 0.8493], ["O", 0.7204, 0.5345, 0.9651], ["B", 0.4644, 0.5133, 0.7468], ["O", 0.4721, 0.9683, 0.5124], ["B", 0.8526, 0.8971, 0.8693], ["B", 0.9239, 0.2547, 0.6387], ["B", 0.0672, 0.8521, 0.8452], ["O", 0.8748, 0.1975, 0.5629], ["N", 0.3439, 0.7853, 0.868], ["N", 0.6523, 0.5982, 0.4879], ["B", 0.3533, 0.9942, 0.504], ["O", 0.7098, 0.704, 0.4268], ["B", 0.9524, 0.1266, 0.5841], ["B", 0.1239, 0.6212, 0.4436], ["O", 0.844, 0.6215, 0.7981], ["O", 0.5148, 0.7136, 0.958], ["O", 0.1715, 0.2458, 0.5421], ["N", 0.1301, 0.6369, 0.551], ["O", 0.4708, 0.4664, 0.7832], ["B", 0.9939, 0.9383, 0.5473], ["O", 0.0098, 0.3691, 0.8763], ["O", 0.87, 0.8699, 0.9867], ["O", 0.1374, 0.8569, 0.8129], ["B", 0.3405, 0.0665, 0.8137], ["B", 0.8578, 0.2433, 0.5267], ["B", 0.0862, 0.1423, 0.4486], ["B", 0.2312, 0.7746, 0.8889], ["B", 0.8468, 0.6044, 0.6426], ["B", 0.1331, 0.1378, 0.9498], ["O", 0.3667, 0.8788, 0.9874], ["B", 0.5125, 0.7833, 0.5941], ["O", 0.7039, 0.3096, 0.8632], ["O", 0.0086, 0.681, 0.9619], ["O", 0.532, 0.839, 0.8416], ["N", 0.1778, 0.2113, 0.7501], ["O", 0.7722, 0.9497, 0.5956], ["O", 0.8664, 0.2831, 0.6738], ["O", 0.9462, 0.2162, 0.8326], ["O", 0.6904, 0.7813, 0.8004], ["B", 0.9816, 0.6044, 0.932], ["B", 0.6152, 0.5362, 0.5225], ["O", 0.0859, 0.5447, 0.9166], ["B", 0.3799, 0.9395, 0.4395], ["O", 0.8753, 0.914, 0.5367], ["O", 0.437, 0.428, 0.7189], ["B", 0.8636, 0.1624, 0.8104], ["O", 0.1116, 0.5812, 0.6191], ["O", 0.7022, 0.4974, 0.8293], ["B", 0.3695, 0.3685, 0.6187], ["B", 0.5417, 0.899, 0.5358], ["O", 0.879, 0.8736, 0.4062], ["B", 0.2207, 0.3181, 0.5702], ["O", 0.4815, 0.5456, 0.6631], ["O", 0.1518, 0.635, 0.4813], ["O", 0.9438, 0.8734, 0.8437], ["O", 0.4895, 0.8038, 0.556], ["B", 0.113, 0.4433, 0.881], ["B", 0.6391, 0.4041, 0.8469], ["B", 0.0977, 0.7603, 0.5617], ["O", 0.4054, 0.4789, 0.6027], ["O", 0.7617, 0.6119, 0.6131], ["O", 0.7861, 0.1093, 0.7915], ["O", 0.0688, 0.0223, 0.4287], ["B", 0.4097, 0.6659, 0.8655], ["O", 0.346, 0.1909, 0.8248], ["O", 0.1367, 0.5303, 0.8488], ["B", 0.6447, 0.6222, 0.4475], ["B", 0.7441, 0.6839, 0.7826], ["B", 0.8729, 0.4003, 0.6578], ["O", 0.7752, 0.123, 0.8874], ["O", 0.7318, 0.8804, 0.861], ["O", 0.6722, 0.6628, 0.9133]]}, "structure_after_r2scan": {"lattice_angstrom": [[10.88, 0.0, 0.0], [0.0, 10.88, 0.0], [0.0, 0.0, 34.746]], "sites_fractional": [["Si", 0.9848, 0.9746, 0.3919], ["Si", 0.2607, 0.2711, 0.3939], ["Si", 0.9835, 0.492, 0.3892], ["Si", 0.2569, 0.7611, 0.3888], ["Si", 0.476, 0.9829, 0.3847], ["Si", 0.7839, 0.2797, 0.392], ["Si", 0.4733, 0.4726, 0.3913], ["Si", 0.7752, 0.772, 0.3919], ["Si", 0.1253, 0.3774, 0.353], ["Si", 0.3659, 0.1312, 0.3518], ["Si", 0.1198, 0.8722, 0.3507], ["Si", 0.3763, 0.623, 0.3528], ["Si", 0.6233, 0.3697, 0.3546], ["Si", 0.8808, 0.1264, 0.3547], ["Si", 0.6294, 0.8741, 0.3529], ["Si", 0.8747, 0.6309, 0.3513], ["Si", 0.0025, 0.2492, 0.3136], ["Si", 0.2469, 0.9996, 0.3128], ["Si", 0.9998, 0.7482, 0.3114], ["Si", 0.2485, 0.5015, 0.3131], ["Si", 0.5012, 0.2484, 0.3132], ["Si", 0.7522, 0.0058, 0.314], ["Si", 0.5015, 0.7489, 0.3135], ["Si", 0.7464, 0.4997, 0.3142], ["Si", 0.125, 0.125, 0.274], ["Si", 0.375, 0.375, 0.274], ["Si", 0.125, 0.625, 0.274], ["Si", 0.375, 0.875, 0.274], ["Si", 0.625, 0.125, 0.274], ["Si", 0.875, 0.375, 0.274], ["Si", 0.625, 0.625, 0.274], ["Si", 0.875, 0.875, 0.274], ["Si", 0.0, 0.0, 0.2348], ["Si", 0.25, 0.25, 0.2348], ["Si", 0.0, 0.5, 0.2348], ["Si", 0.25, 0.75, 0.2348], ["Si", 0.5, 0.0, 0.2348], ["Si", 0.75, 0.25, 0.2348], ["Si", 0.5, 0.5, 0.2348], ["Si", 0.75, 0.75, 0.2348], ["Si", 0.125, 0.375, 0.1957], ["Si", 0.375, 0.125, 0.1957], ["Si", 0.125, 0.875, 0.1957], ["Si", 0.375, 0.625, 0.1957], ["Si", 0.625, 0.375, 0.1957], ["Si", 0.875, 0.125, 0.1957], ["Si", 0.625, 0.875, 0.1957], ["Si", 0.875, 0.625, 0.1957], ["Si", 0.0, 0.25, 0.1566], ["Si", 0.25, 0.0, 0.1566], ["Si", 0.0, 0.75, 0.1566], ["Si", 0.25, 0.5, 0.1566], ["Si", 0.5, 0.25, 0.1566], ["Si", 0.75, 0.0, 0.1566], ["Si", 0.5, 0.75, 0.1566], ["Si", 0.75, 0.5, 0.1566], ["Si", 0.125, 0.125, 0.1174], ["Si", 0.375, 0.375, 0.1174], ["Si", 0.125, 0.625, 0.1174], ["Si", 0.375, 0.875, 0.1174], ["Si", 0.625, 0.125, 0.1174], ["Si", 0.875, 0.375, 0.1174], ["Si", 0.625, 0.625, 0.1174], ["Si", 0.875, 0.875, 0.1174], ["Si", 0.0011, 0.0004, 0.079], ["Si", 0.2438, 0.2532, 0.0792], ["Si", 0.0036, 0.5017, 0.0775], ["Si", 0.249, 0.7479, 0.0771], ["Si", 0.5029, 0.9984, 0.0782], ["Si", 0.7475, 0.2491, 0.08], ["Si", 0.5011, 0.5047, 0.0782], ["Si", 0.7449, 0.7512, 0.0765], ["Si", 0.129, 0.3783, 0.0365], ["Si", 0.3684, 0.1235, 0.0437], ["Si", 0.1226, 0.8764, 0.0386], ["Si", 0.3783, 0.6262, 0.0368], ["Si", 0.626, 0.3747, 0.0412], ["Si", 0.8698, 0.1227, 0.042], ["Si", 0.6226, 0.879, 0.0343], ["Si", 0.8737, 0.6236, 0.0389], ["Si", 0.9759, 0.2636, 0.0048], ["Si", 0.2668, 0.9878, 0.0022], ["Si", 0.9745, 0.7745, 0.0016], ["Si", 0.2889, 0.4712, 0.9982], ["Si", 0.482, 0.2592, 0.0075], ["Si", 0.7743, 0.9868, 0.998], ["Si", 0.469, 0.779, 0.9965], ["Si", 0.7746, 0.4684, 0.0024], ["O", 0.6875, 0.6593, 0.7645], ["B", 0.7678, 0.6151, 0.9405], ["O", 0.9856, 0.4875, 0.5093], ["N", 0.2397, 0.0339, 0.7803], ["O", 0.7566, 0.2236, 0.4351], ["O", 0.2851, 0.6647, 0.904], ["B", 0.4153, 0.4428, 0.6774], ["O", 0.3171, 0.9438, 0.4728], ["B", 0.5968, 0.7004, 0.7397], ["O", 0.3683, 0.373, 0.4063], ["O", 0.9723, 0.2066, 0.4402], ["B", 0.647, 0.1594, 0.953], ["B", 0.4943, 0.4967, 0.8174], ["B", 0.1551, 0.3179, 0.7488], ["O", 0.3501, 0.1833, 0.8946], ["B", 0.732, 0.2524, 0.8972], ["B", 0.1767, 0.4745, 0.7963], ["B", 0.1436, 0.9419, 0.7818], ["B", 0.3566, 0.1423, 0.8574], ["B", 0.764, 0.9087, 0.5571], ["O", 0.8282, 0.3463, 0.5227], ["O", 0.4289, 0.6775, 0.6026], ["B", 0.7266, 0.5316, 0.576], ["O", 0.1519, 0.8105, 0.8752], ["O", 0.3585, 0.8749, 0.4059], ["O", 0.6023, 0.7979, 0.6196], ["O", 0.1048, 0.4006, 0.5816], ["B", 0.5776, 0.7035, 0.9237], ["O", 0.8377, 0.5338, 0.5575], ["B", 0.8433, 0.5423, 0.8191], ["B", 0.1821, 0.1472, 0.5163], ["O", 0.0199, 0.0238, 0.5699], ["B", 0.8232, 0.0653, 0.9212], ["B", 0.2126, 0.5908, 0.9256], ["O", 0.8435, 0.1515, 0.4936], ["N", 0.7435, 0.0674, 0.955], ["O", 0.8698, 0.6802, 0.6429], ["B", 0.6583, 0.8696, 0.691], ["O", 0.2582, 0.5342, 0.9573], ["O", 0.5416, 0.6602, 0.8887], ["N", 0.6116, 0.8075, 0.7178], ["O", 0.8689, 0.4017, 0.4001], ["O", 0.0674, 0.985, 0.7527], ["O", 0.3654, 0.3475, 0.6561], ["O", 0.1912, 0.2604, 0.9348], ["O", 0.7065, 0.9302, 0.6616], ["B", 0.9791, 0.6695, 0.6236], ["O", 0.8096, 0.4895, 0.672], ["B", 0.8607, 0.1944, 0.4567], ["O", 0.6188, 0.5098, 0.5567], ["O", 0.899, 0.971, 0.9105], ["B", 0.4396, 0.9047, 0.8457], ["O", 0.4834, 0.0152, 0.4316], ["O", 0.5555, 0.1623, 0.9797], ["N", 0.1666, 0.4352, 0.7616], ["O", 0.2614, 0.383, 0.8842], ["B", 0.8845, 0.4547, 0.5302], ["O", 0.9474, 0.1366, 0.6226], ["O", 0.885, 0.5968, 0.9288], ["O", 0.292, 0.0888, 0.5252], ["O", 0.8751, 0.364, 0.9879], ["O", 0.2766, 0.2781, 0.5963], ["O", 0.1127, 0.1162, 0.4863], ["B", 0.1477, 0.0893, 0.7536], ["O", 0.1941, 0.209, 0.4298], ["O", 0.0329, 0.1762, 0.9707], ["O", 0.8462, 0.3398, 0.6206], ["O", 0.0258, 0.7642, 0.6026], ["B", 0.9701, 0.3428, 0.8322], ["O", 0.6422, 0.2471, 0.9246], ["B", 0.5381, 0.507, 0.4707], ["B", 0.27, 0.2742, 0.9048], ["O", 0.549, 0.4158, 0.8434], ["B", 0.4124, 0.5704, 0.6217], ["B", 0.0836, 0.5213, 0.5867], ["O", 0.6614, 0.9006, 0.5355], ["O", 0.2187, 0.0627, 0.964], ["O", 0.4505, 0.6089, 0.8288], ["O", 0.3886, 0.3611, 0.9878], ["N", 0.5409, 0.5379, 0.4313], ["O", 0.9318, 0.4536, 0.8201], ["B", 0.0737, 0.5744, 0.5165], ["B", 0.6846, 0.883, 0.8337], ["O", 0.2026, 0.6996, 0.4275], ["O", 0.0814, 0.8345, 0.5419], ["O", 0.0414, 0.5508, 0.4285], ["O", 0.4961, 0.6256, 0.7355], ["B", 0.6891, 0.8875, 0.6244], ["O", 0.4948, 0.445, 0.5019], ["N", 0.3818, 0.0236, 0.8412], ["O", 0.7116, 0.5302, 0.9641], ["B", 0.47, 0.5069, 0.7443], ["O", 0.4786, 0.9862, 0.5151], ["B", 0.8722, 0.919, 0.8753], ["B", 0.8949, 0.2352, 0.6387], ["B", 0.0808, 0.849, 0.8449], ["O", 0.8587, 0.1715, 0.5614], ["N", 0.3808, 0.7954, 0.8602], ["N", 0.64, 0.5874, 0.4875], ["B", 0.3593, 0.0071, 0.5056], ["O", 0.7132, 0.7027, 0.429], ["B", 0.9406, 0.1108, 0.5838], ["B", 0.1234, 0.6239, 0.4474], ["O", 0.8653, 0.6512, 0.8018], ["O", 0.5008, 0.7293, 0.9532], ["O", 0.1449, 0.2396, 0.5408], ["N", 0.0985, 0.6114, 0.5561], ["O", 0.4786, 0.4575, 0.7807], ["B", 0.9914, 0.9198, 0.5505], ["O", 0.0676, 0.3334, 0.8572], ["O", 0.8744, 0.8782, 0.9879], ["O", 0.1268, 0.8516, 0.8084], ["B", 0.31, 0.0815, 0.8104], ["B", 0.8472, 0.2219, 0.5255], ["B", 0.0882, 0.1385, 0.4466], ["B", 0.2676, 0.7625, 0.8787], ["B", 0.798, 0.5759, 0.6431], ["B", 0.1494, 0.1638, 0.9562], ["O", 0.365, 0.8845, 0.9873], ["B", 0.5029, 0.7749, 0.5968], ["O", 0.7394, 0.3447, 0.8711], ["O", 0.0369, 0.7126, 0.9632], ["O", 0.56, 0.889, 0.8349], ["N", 0.1368, 0.206, 0.7388], ["O", 0.7607, 0.9343, 0.5962], ["O", 0.8798, 0.2696, 0.6775], ["O", 0.9275, 0.2337, 0.8173], ["O", 0.7427, 0.8328, 0.8028], ["B", 0.0024, 0.6285, 0.9358], ["B", 0.5919, 0.5162, 0.5191], ["O", 0.0915, 0.5713, 0.9152], ["B", 0.3835, 0.9445, 0.4411], ["O", 0.8736, 0.8914, 0.5396], ["O", 0.4322, 0.4267, 0.7159], ["B", 0.8254, 0.1736, 0.8117], ["O", 0.0349, 0.5562, 0.6218], ["O", 0.7299, 0.5261, 0.8353], ["B", 0.3314, 0.3665, 0.6185], ["B", 0.5377, 0.9135, 0.5404], ["O", 0.8769, 0.8745, 0.406], ["B", 0.1804, 0.305, 0.5722], ["O", 0.4455, 0.5516, 0.6592], ["O", 0.1348, 0.6274, 0.4864], ["O", 0.9608, 0.8796, 0.8508], ["O", 0.4709, 0.8506, 0.567], ["B", 0.1689, 0.4063, 0.8595], ["B", 0.6702, 0.4271, 0.8508], ["B", 0.0756, 0.7374, 0.5666], ["O", 0.3518, 0.4796, 0.6017], ["O", 0.7158, 0.556, 0.6141], ["O", 0.7318, 0.1135, 0.8078], ["O", 0.0733, 0.0205, 0.4258], ["B", 0.4599, 0.6844, 0.8601], ["O", 0.3058, 0.2031, 0.8256], ["O", 0.1866, 0.5029, 0.8327], ["B", 0.6423, 0.619, 0.4473], ["B", 0.7637, 0.7183, 0.7892], ["B", 0.8391, 0.3762, 0.6593], ["O", 0.8212, 0.1645, 0.8963], ["O", 0.7494, 0.9154, 0.8663], ["O", 0.7035, 0.7132, 0.928]]}, "definitions": "The barrier for holes is the channel's valence edge less the insulator's, and that for electrons is the insulator's conduction edge less the channel's. By our own rule, the glass's valence edge passes over one filled level for every 20 anions, which in oxides usually puts it 0.2 to 0.7 eV under the highest, and with nitrogen can put it further. Its conduction edge passes over up to as many empty levels that are spread over fewer than ten atoms.", "run_times": ["r²SCAN and HSE06 on the channel's crystal in our DFT code (8 atoms): 26 s on 16 vCPUs (Intel Xeon).", "melt, quench and vibrations of the glass with PET-MAD, 6 runs (136 atoms): 3,116 to 3,662 s each on 4 vCPUs (AMD EPYC).", "r²SCAN relaxation of the glass in our DFT code, 6 runs (136 atoms): 267 to 614 s each on 16 vCPUs (AMD EPYC).", "levels of the glass in our DFT code, once with HSE06 and twice with dielectric-dependent PBE0, 6 runs (136 atoms): 263 to 459 s each on 16 vCPUs (AMD EPYC, Intel Xeon).", "melt and quench of the insulator on the channel with PET-MAD, 10 runs (249 atoms): 775 to 1,265 s each on 16 vCPUs (AMD EPYC, Intel Xeon).", "r²SCAN relaxation of the stack in our DFT code, 10 runs (249 atoms): 181 to 409 s each on 16 vCPUs (AMD EPYC, Intel Xeon)."]}